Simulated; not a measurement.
{"formula": "AlVW2O8", "space_group": "P2/c", "property": "magnetic ground state among collinear orders", "method": {"name": "r²SCAN+U (U = 1 eV on V and 3 eV on W)", "program": "dft", "known_error": "On oxides and halides with a U in our tests, it told rightly whether a magnet has a net moment or is an antiferromagnet in 158 of 184, missed measured ordered moments by 0.3 μB on average, and gave an order to 10 of 11 that really have none. Its competing phases and elements may have used one too. Put on one zero, their energies agreed within 0.13 meV per atom in nine of ten, but about one magnetic run in fifty ended in another state."}, "notes": ["The moments are spins alone, and a site's is that within a sphere whose radius is about 0.4 of its atom's shortest bond. That holds only a third to three quarters of a 4d or 5d ion's spin.", "A label such as O3 counts that element's sites, in the structure's order.", "The values with spin–orbit coupling rest on a further run, with no atom moved and the spins started along c. All the others leave it out.", "The gap in r²SCAN+U may be too narrow, but a U on Mo or W can also open a gap in a crystal that is really a metal.", "The magnetic orders were compared without spin–orbit coupling, which is strong on W, and can change which is lowest."], "caution": "Some of these results are doubtful; see the notes after them.", "structure": {"cell": {"a": 5.037, "b": 5.452, "c": 10.363, "beta": 118.65}, "sites": [["Al", "2e", 0, 0.1558, 0.25], ["V", "2f", 0.5, 0.8564, 0.25], ["W", "4g", 0.2582, 0.3354, 0.002], ["O", "4g", 0.2007, 0.3754, 0.6066], ["O", "4g", 0.2121, 0.1268, 0.1416], ["O", "4g", 0.2627, 0.12, 0.866], ["O", "4g", 0.297, 0.3752, 0.3792]], "relaxed_in": "r²SCAN+U (U = 1 eV on V and 3 eV on W)", "starting_structure": "a calculated one from the Materials Project"}, "values": {"magnetic_order": "antiferromagnetic", "kind_of_order_is_decided_in_this_method": true, "net_moment_μB_per_formula_unit": 0.0, "site_moments_μB": {"V": [1.57, -1.57], "W": [0.4, -0.4], "O3": [0.03, -0.03]}, "with_spin_orbit": {"sizes_of_spin_moments_μB": {"V": 1.57, "W": 0.39}}, "without_it_on_the_same_k_points": {"sizes_of_spin_moments_μB": {"V": 1.57, "W": 0.4}}, "list_of_orders": [{"order": "parallel spins", "energy_meV_per_magnetic_atom": 0}, {"order": "the ground state's order (spins opposed in all of the W–W pairs at 3.10 Å, all at 3.15 Å and all of the V–W pairs at 3.65 Å)", "energy_meV_per_magnetic_atom": 2.0}, {"order": "spins opposed in half of the W–W pairs at 3.10 Å, half at 3.15 Å and none of the V–W pairs at 3.65 Å", "energy_meV_per_magnetic_atom": 2.9}, {"order": "V opposed to W (spins opposed in none of the W–W pairs at 3.10 Å, none at 3.15 Å and all of the V–W pairs at 3.65 Å)", "energy_meV_per_magnetic_atom": 18.7}]}, "ground_state": {"method": "r²SCAN+U", "program": "dft", "energy_above_hull_meV_per_atom": 38}, "notes_on_the_results": {"notes": ["By their coarse meshes of k-points, the list's energies can be several meV off.", "Spins are opposed in all of the W–W pairs at 3.04 Å and in all at 3.14 Å.", "This is the lowest state found from 25 collinear starts. The list's distances and energies, per V or W atom, are from rougher runs with fewer k-points, on the structure relaxed from parallel spins. With the two compared states relaxed and with the full k-points, this state lies 4.8 meV per V or W atom below parallel spins. The list leaves out further states, from +3.0 up.", "The electrons with a U may settle in several states, and this is the lowest that a search found in this cell.", "A U works against bonds between atoms of Mo or W, and favours moments in their place: in our tests with r²SCAN, it removed the pairs of MoO₂'s measured structure, and took the real La₂Mo₂O₇ from 9 to 67 meV per atom above the hull. Here such atoms have moments and lie near enough to bond, so those moments, the structure and any gap may be false, and the crystal may seem more stable than it is."]}}